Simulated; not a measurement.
{"formula": "Bi2O2Se", "space_group": "I4/mmm", "property": "an insulator's gap by GW with its levels iterated, and r²SCAN's screening held", "method": {"name": "evGW₀, starting from the crystal as relaxed in r²SCAN", "program": "VASP 6.6.1; our DFT code", "as_run": ["evGW₀, by VASP on top of our DFT code's G₀W₀, on the structure that r²SCAN relaxed in our DFT code, without spin–orbit coupling or phonons. The levels in G are iterated, while the orbitals and the screening stay r²SCAN's."], "by_quantity": ["band gap, least direct gap: evGW₀"], "in_general": "The quasiparticle levels are put back into the Green's function until they reproduce themselves, while the orbitals and the screening stay r²SCAN's. That suits s and p semiconductors, and fails where r²SCAN's bands are poor. Spin–orbit coupling and phonons are left out. On nine simple solids it missed measured gaps, with phonons' effect removed, by 0.1 eV on average and 0.4 at worst. Our DFT code calculates the first step and VASP the further cycles. Our own scripts extrapolate the first step in plane waves and k-points, add the cycles' change, and interpolate onto denser bands."}, "notes": ["evGW₀, by VASP on top of our DFT code's G₀W₀, on the structure that r²SCAN relaxed in our DFT code, without spin–orbit coupling or phonons. The levels in G are iterated, while the orbitals and the screening stay r²SCAN's."], "values": {"band_gap_by_evGW₀_in_eV": 1.24, "least_direct_gap_by_evGW₀_in_eV": 2.17}, "structure": {"cell": {"a": 3.893, "c": 12.287}, "sites": [["Bi", "4e", 0, 0, 0.3524], ["O", "4d", 0, 0.5, 0.25], ["Se", "2a", 0, 0, 0]], "relaxed_in": "r²SCAN", "starting_structure": "a calculated one from the Materials Project"}, "notes_on_the_results": {"notes": ["Band gap by evGW₀: 1.24 eV, indirect, from the zone-boundary point k = (0.5, 0, 0.5) to Γ. The least direct gap is 2.17 eV, at Γ. Here k is in the reciprocal axes of the conventional cell.", "Between the two edge states r²SCAN gives a gap of 0.83 eV, one step of GW from it gives 1.19 and evGW₀ gives 1.24.", "One step keeps only the share Z of the correction, 0.76 at the top and 0.81 at the bottom, and iterating the levels restores part of the rest.", "Convergence: the first step is our DFT code's, extrapolated in its k-mesh and basis, with a remainder that is fitted to higher cutoffs in small cells. What the cycles add to it is VASP's, on 32 k-points with the screening cut off at 100 eV. The numerical error is about ±0.08 eV, its largest part from the first step's extrapolations.", "Spin–orbit coupling narrows r²SCAN's gap by 0.25 eV, which isn't included."], "on_the_method": {"caveats": ["The numerical error is about ±0.08 eV, its largest part from the first step's extrapolations."], "uncertainty_of_the_calculation": {"band gap": "0.08 eV"}}}, "run_times": {"this_calculation": ["Our DFT code, G₀W₀@r²SCAN quasiparticle energies with their ground state, 5 runs (5 atoms): from 8 s (2×2×2 k-mesh, 240 bands, 100 eV screening cutoff) to 4.7 min (144 k-points, 240 bands, 100 eV screening cutoff) on 4 vCPUs (Intel Xeon), summing to 9.3 min.", "Our DFT code, G₀W₀@r²SCAN quasiparticle energies with their ground state (5 atoms, 2×2×2 k-mesh, 1,728 bands, 400 eV screening cutoff): 2.1 min on 16 vCPUs (AMD EPYC).", "Our DFT code, r²SCAN single point with band energies, 2 runs (5 atoms, 243 k-points): 2 s (bands at 4 k-points) and 7 s (bands at 20 k-points) on 4 vCPUs.", "Our DFT code, r²SCAN+SOC single point with band energies (5 atoms, 147 k-points, with a search for the band edges over many further k-points): 24 s on 16 vCPUs (AMD EPYC)."]}}